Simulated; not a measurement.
{"formula": "BaCu2F6", "space_group": "P2_1/m", "property": "infrared spectrum", "method": {"name": "r²SCAN, from the harmonic vibrations at Γ and the Born charges, with those charges from Berry phases, and with the electronic permittivity in HSE06", "program": "dft", "known_error": "In our tests of r²SCAN on 200 measured infrared and Raman lines of 41 crystals, half of the frequencies were within 1.6% and nine in ten within 7%, soft ones worst, but no intensity was compared with a measurement; none of those tests was on a magnet."}, "notes": ["In our tests HSE06's electronic permittivity was 5% below the measured one in MnO, and 7 to 25% below PBEsol+U's in four oxides.", "By symmetry, the optical modes are 15Ag + 12Bg, seen in Raman spectra alone; and 11Au + 13Bu, seen in infrared spectra alone.", "Only a few kinds of bond are examined in naming a mode's motion, so it may also stretch others.", "The lines are at their harmonic, transverse frequencies. Stability away from Γ wasn't calculated. Intensities are areas, averaged over directions and for a mole of the formula as it's written. A relative one has the largest as 100, and is null where symmetry forbids the line. Brackets give the direction of the field that is absorbed. Only the main shares of the kinetic energy are given.", "The remaining notes are on the crystal's structure and ground state.", "r²SCAN can choose the wrong magnetic order, or give one to a crystal that really has none."], "caution": "The crystal's structure or ground state is in some doubt; see the notes after the results.", "structure": {"cell": {"a": 5.039, "b": 9.261, "c": 5.668, "beta": 90.7}, "sites": [["Ba", "2e", 0.1422, 0.25, 0.0284], ["Cu", "4f", 0.2625, 0.5796, 0.4347], ["F", "2e", 0.6191, 0.25, 0.8364], ["F", "2e", 0.9154, 0.25, 0.4533], ["F", "4f", 0.0286, 0.0239, 0.7554], ["F", "4f", 0.4443, 0.0955, 0.3481]], "relaxed_in": "r²SCAN", "starting_structure": "a calculated one from the Alexandria database"}, "values": {"infrared_active_lines": 24, "strongest_line_cm-1": 456, "its_intensity_km_per_mol": 341, "total_intensity_km_per_mol": 1756, "highest_polar_longitudinal_frequency_cm-1": 548, "lines": [{"frequency_cm-1": 58, "symmetry": "Ag", "relative_intensity": null, "raman_active": true, "kinetic_energy": "Ba 76%"}, {"frequency_cm-1": 60, "symmetry": "Au (∥ b)", "relative_intensity": 1, "raman_active": false, "kinetic_energy": "Cu 55%, F 45%"}, {"frequency_cm-1": 84, "symmetry": "Ag", "relative_intensity": null, "raman_active": true, "kinetic_energy": "Ba 70%, F 17%"}, {"frequency_cm-1": 85, "symmetry": "Bu (⊥ b)", "relative_intensity": 4, "raman_active": false, "kinetic_energy": "Ba 48%, F 32%, Cu 20%"}, {"frequency_cm-1": 90, "symmetry": "Bg", "relative_intensity": null, "raman_active": true, "kinetic_energy": "Ba 80%, F 16%"}, {"frequency_cm-1": 92, "symmetry": "Au (∥ b)", "relative_intensity": 5, "raman_active": false, "kinetic_energy": "Ba 54%, Cu 25%, F 21%"}, {"frequency_cm-1": 97, "symmetry": "Bg", "relative_intensity": null, "raman_active": true, "kinetic_energy": "F 92%"}, {"frequency_cm-1": 100, "symmetry": "Au (∥ b)", "relative_intensity": 1, "raman_active": false, "kinetic_energy": "Cu 62%, F 38%"}, {"frequency_cm-1": 114, "symmetry": "Ag", "relative_intensity": null, "raman_active": true, "kinetic_energy": "F 60%, Ba 31%"}, {"frequency_cm-1": 119, "symmetry": "Bu (⊥ b)", "relative_intensity": 28, "raman_active": false, "kinetic_energy": "Ba 46%, F 43%"}, {"frequency_cm-1": 123, "symmetry": "Bg", "relative_intensity": null, "raman_active": true, "kinetic_energy": "Cu 91%"}, {"frequency_cm-1": 123, "symmetry": "Ag", "relative_intensity": null, "raman_active": true, "kinetic_energy": "F 95%"}, {"frequency_cm-1": 130, "symmetry": "Bu (⊥ b)", "relative_intensity": 26, "raman_active": false, "kinetic_energy": "F 85%"}, {"frequency_cm-1": 134, "symmetry": "Bg", "relative_intensity": null, "raman_active": true, "kinetic_energy": "Cu 57%, F 42%"}, {"frequency_cm-1": 135, "symmetry": "Au (∥ b)", "relative_intensity": 32, "raman_active": false, "kinetic_energy": "F 76%, Cu 21%"}, {"frequency_cm-1": 147, "symmetry": "Bu (⊥ b)", "relative_intensity": 14, "raman_active": false, "kinetic_energy": "Cu 54%, F 43%"}, {"frequency_cm-1": 147, "symmetry": "Ag", "relative_intensity": null, "raman_active": true, "kinetic_energy": "Cu 73%"}, {"frequency_cm-1": 162, "symmetry": "Ag", "relative_intensity": null, "raman_active": true, "kinetic_energy": "F 97%"}, {"frequency_cm-1": 165, "symmetry": "Au (∥ b)", "relative_intensity": 0, "raman_active": false, "kinetic_energy": "F 88%"}, {"frequency_cm-1": 175, "symmetry": "Bu (⊥ b)", "relative_intensity": 4, "raman_active": false, "kinetic_energy": "F 77%, Cu 18%"}, {"frequency_cm-1": 183, "symmetry": "Bg", "relative_intensity": null, "raman_active": true, "kinetic_energy": "F 88%"}, {"frequency_cm-1": 190, "symmetry": "Bu (⊥ b)", "relative_intensity": 8, "raman_active": false, "kinetic_energy": "F 69%, Cu 24%"}, {"frequency_cm-1": 194, "symmetry": "Au (∥ b)", "relative_intensity": 5, "raman_active": false, "kinetic_energy": "F 80%, Cu 20%"}, {"frequency_cm-1": 197, "symmetry": "Bg", "relative_intensity": null, "raman_active": true, "kinetic_energy": "F 65%, Cu 34%"}, {"frequency_cm-1": 200, "symmetry": "Ag", "relative_intensity": null, "raman_active": true, "kinetic_energy": "F 72%, Cu 27%"}, {"frequency_cm-1": 205, "symmetry": "Ag", "relative_intensity": null, "raman_active": true, "kinetic_energy": "F 50%, Cu 50%"}, {"frequency_cm-1": 207, "symmetry": "Bu (⊥ b)", "relative_intensity": 16, "raman_active": false, "kinetic_energy": "F 83%"}, {"frequency_cm-1": 218, "symmetry": "Ag", "relative_intensity": null, "raman_active": true, "kinetic_energy": "F 87%"}, {"frequency_cm-1": 220, "symmetry": "Au (∥ b)", "relative_intensity": 38, "raman_active": false, "kinetic_energy": "F 93%"}, {"frequency_cm-1": 229, "symmetry": "Bg", "relative_intensity": null, "raman_active": true, "kinetic_energy": "F 55%, Cu 41%"}, {"frequency_cm-1": 245, "symmetry": "Bu (⊥ b)", "relative_intensity": 61, "raman_active": false, "kinetic_energy": "F 88%"}, {"frequency_cm-1": 252, "symmetry": "Bg", "relative_intensity": null, "raman_active": true, "kinetic_energy": "F 93%"}, {"frequency_cm-1": 252, "symmetry": "Ag", "relative_intensity": null, "raman_active": true, "kinetic_energy": "F 83%, Cu 16%"}, {"frequency_cm-1": 273, "symmetry": "Ag", "relative_intensity": null, "raman_active": true, "kinetic_energy": "F 72%, Cu 28%"}, {"frequency_cm-1": 278, "symmetry": "Bu (⊥ b)", "relative_intensity": 11, "raman_active": false, "kinetic_energy": "F 94%"}, {"frequency_cm-1": 309, "symmetry": "Bg", "relative_intensity": null, "raman_active": true, "kinetic_energy": "F 94%", "motion": "stretches Cu–F"}, {"frequency_cm-1": 320, "symmetry": "Ag", "relative_intensity": null, "raman_active": true, "kinetic_energy": "F 99%", "motion": "stretches Cu–F"}, {"frequency_cm-1": 330, "symmetry": "Au (∥ b)", "relative_intensity": 8, "raman_active": false, "kinetic_energy": "F 96%", "motion": "stretches Cu–F"}, {"frequency_cm-1": 343, "symmetry": "Bu (⊥ b)", "relative_intensity": 4, "raman_active": false, "kinetic_energy": "F 98%"}, {"frequency_cm-1": 430, "symmetry": "Ag", "relative_intensity": null, "raman_active": true, "kinetic_energy": "F 80%, Cu 20%", "motion": "stretches Cu–F"}, {"frequency_cm-1": 436, "symmetry": "Au (∥ b)", "relative_intensity": 75, "raman_active": false, "kinetic_energy": "F 73%, Cu 27%", "motion": "stretches Cu–F"}, {"frequency_cm-1": 442, "symmetry": "Bu (⊥ b)", "relative_intensity": 40, "raman_active": false, "kinetic_energy": "F 80%, Cu 20%", "motion": "stretches Cu–F"}, {"frequency_cm-1": 446, "symmetry": "Bg", "relative_intensity": null, "raman_active": true, "kinetic_energy": "F 90%", "motion": "stretches Cu–F"}, {"frequency_cm-1": 453, "symmetry": "Au (∥ b)", "relative_intensity": 10, "raman_active": false, "kinetic_energy": "F 76%, Cu 24%", "motion": "stretches Cu–F"}, {"frequency_cm-1": 456, "symmetry": "Bu (⊥ b)", "relative_intensity": 100, "raman_active": false, "kinetic_energy": "F 76%, Cu 24%", "motion": "stretches Cu–F"}, {"frequency_cm-1": 465, "symmetry": "Ag", "relative_intensity": null, "raman_active": true, "kinetic_energy": "F 92%", "motion": "stretches Cu–F"}, {"frequency_cm-1": 473, "symmetry": "Au (∥ b)", "relative_intensity": 0, "raman_active": false, "kinetic_energy": "F 85%, Cu 15%", "motion": "stretches Cu–F"}, {"frequency_cm-1": 473, "symmetry": "Bg", "relative_intensity": null, "raman_active": true, "kinetic_energy": "F 81%, Cu 18%", "motion": "stretches Cu–F"}, {"frequency_cm-1": 488, "symmetry": "Ag", "relative_intensity": null, "raman_active": true, "kinetic_energy": "F 70%, Cu 30%", "motion": "stretches Cu–F"}, {"frequency_cm-1": 491, "symmetry": "Bu (⊥ b)", "relative_intensity": 24, "raman_active": false, "kinetic_energy": "F 70%, Cu 30%", "motion": "stretches Cu–F"}, {"frequency_cm-1": 492, "symmetry": "Bg", "relative_intensity": null, "raman_active": true, "kinetic_energy": "F 74%, Cu 25%", "motion": "stretches Cu–F"}]}, "ground_state": {"method": "r²SCAN", "program": "dft", "energy_above_hull_meV_per_atom": 30, "magnetic_order": "antiferromagnetic"}, "notes_on_the_results": {"notes": ["The Born charges, as means over directions and each element's atoms, are 2.69 for Ba, 1.99 for Cu and −1.11 for F. A line's dipole needn't follow from the mean Born charges, since their principal values run from −1.56 to −0.55 for F.", "The remaining notes are on the crystal's structure and ground state.", "The crystal's relaxation began in space group P-31m with 9 atoms in the primitive cell, and didn't keep that symmetry.", "Without a U, the gap in r²SCAN of a compound with moments on an open d shell can be several times too narrow."]}, "run_times": {"this_property": ["r²SCAN finite-difference Γ-point phonons with their ground state (36 atoms, 54 k-points, spin-polarised): 36 min on 16 vCPUs (Intel Xeon).", "r²SCAN single point with Berry-phase polarisation, 31 runs (36 atoms, 112 k-points, spin-polarised): 51 s to 5.3 min each on 16 vCPUs, summing to 78 min.", "HSE06 single point (36 atoms, 16 k-points, spin-polarised): 2.5 min on 16 vCPUs (Intel Xeon).", "HSE06 DFPT permittivity and Born charges with their ground state (36 atoms, 16 k-points, further k-points of its own for the field's response, spin-polarised): 21 min on 32 vCPUs (Intel Xeon).", "Together these used 42 vCPU-hours."]}}